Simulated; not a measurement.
{"formula": "NpCu4Al8", "space_group": "I4/mmm", "property": "surface energy and work function", "of": {"face": "(1 0 1)", "terminations": ["Al, with Cu2Al2 at 0.66 Å beneath it as cut", "Al, with NpCu2Al2 at 1.23 Å beneath it as cut"]}, "method": {"name": "r²SCAN on a slab", "program": "dft", "known_error": "In our r²SCAN tests on four faces of Fe and Ni, work functions were 0.25 to 1.0 eV too low, and Fe's mean surface energy matched measurement; other magnets' are untested."}, "notes": ["The slab was started in the crystal's magnetic order, and no other was tried at the face.", "Its f electrons can settle in other orbitals than the crystal's, which isn't checked directly. In our tests that moved a metal's surface energy by about 0.1 J/m², and made an oxide's far too high.", "The surface stress is rough: in our test on one face of a metal, it went from 0.8 to 1.9 N/m with the mesh and the thickness.", "The moments are sizes, for each element's outermost atoms, however deep those lie. Each is within a sphere whose radius is about 0.4 of its atom's shortest bond, so a change in that bond at the face changes the value by that alone.", "The cut breaks 22.5 Al–Al (2.73 to 3.17 Å), 18.0 Cu–Al (2.55 to 2.68 Å), 11.2 Np–Al (3.05 to 3.19 Å), 4.5 Cu–Cu (2.54 Å) and 4.5 Np–Cu (3.35 Å) bonds per nm², for the two new faces together.", "The slab's two sides differ, so its energy and stress are their means, and any pair of numbers is in the order of the terminations.", "The slab is bare and stoichiometric. A learned potential (PET-OMat) chose its cut and starting positions, from which r²SCAN relaxed it, with its middle held. A reconstruction may have been missed, and no other thickness was tried.", "The values leave out spin–orbit coupling.", "The remaining notes are on the crystal's structure and ground state.", "A partly filled 5f shell has several states in r²SCAN, and a calculation can end in one that is up to 0.1 eV per atom above the lowest, with another gap and another ranking of the magnetic orders. In our tests, r²SCAN's volumes for metals with moments on uranium, plutonium or americium ran from 6% too small to 15% too large.", "The ground state's moments on neptunium are the spins alone, without the orbital moments that spin–orbit coupling brings. The real moments on neptunium, and their order, may be quite different, and in many such metals they vanish.", "DFT can miss strong correlation in the 5f bands of neptunium, so the real states at the Fermi level may be quite different.", "r²SCAN can give a metal moments that are too large, or that the real one lacks, and can choose the wrong order."], "caution": "Some of these results are doubtful; see the notes after them.", "structure": {"cell": {"a": 8.779, "c": 5.072}, "sites": [["Np", "2a", 0, 0, 0], ["Cu", "8f", 0.25, 0.25, 0.25], ["Al", "8i", 0.3477, 0, 0], ["Al", "8j", 0.2803, 0.5, 0]], "relaxed_in": "r²SCAN", "starting_structure": "a calculated one from the Materials Project", "slab": {"atoms": 52, "thickness_A": 17.6, "surface_cell": {"a": 6.71, "b": 6.71, "gamma": 98.1}}}, "values": {"mean_surface_energy_J_per_m2": 1.37, "work_function_eV": [4.35, 4.08], "mean_tensile_surface_stress_averaged_over_directions_N_per_m": 1.7, "outer_atoms_move_out_from_slab_middle_A": [{"Al": -0.22}, {"Al": -0.08}], "moment_within_spheres_of_topmost_atoms_μB": [{"Np": 3.66}, {"Np": 3.81}], "their_moment_within_spheres_in_the_crystal_μB": [{"Np": 3.68}, {"Np": 3.68}]}, "ground_state": {"method": "r²SCAN", "program": "dft", "energy_above_hull_meV_per_atom": 0, "magnetic_order": "antiferromagnetic"}, "notes_on_the_results": {"notes": ["The final run, on a finer mesh than the relaxation's, leaves forces of up to 0.09 eV/Å, so the moves are rough.", "Another cut of this face gives 1.42 J/m², as the mean of its two sides."]}, "run_times": {"this_property": ["The learned potential PET-OMat, first guess at the structure, which DFT may not use (26 atoms): 11 s on 4 vCPUs (AMD EPYC).", "The learned potential PET-OMat, screening and relaxations of candidate slabs, 4 runs: from 28 s (at most 96 atoms, 1 face) to 2.6 min (at most 158 atoms, 5 faces) on 16 vCPUs, summing to 5.3 min.", "r²SCAN relaxation in a fixed cell, 4 runs (spin-polarised, cell with vacuum): from 28 min (52 atoms, 36 k-points, 5 steps) to 78 min (78 atoms, 16 k-points, 5 steps) on 16 vCPUs (AMD EPYC), summing to 3.0 h.", "r²SCAN relaxation in a fixed cell (52 atoms, 24 k-points, spin-polarised, cell with vacuum, 5 steps): 95 min on 32 vCPUs (AMD EPYC).", "r²SCAN single point, 3 runs (spin-polarised, cell with vacuum): from 36 min (78 atoms, 36 k-points) to 92 min (52 atoms, 54 k-points) on 32 vCPUs (Intel Xeon), summing to 2.8 h.", "r²SCAN single point, 5 runs (spin-polarised): from 5.0 min (26 atoms, 648 k-points) to 43 min (52 atoms, 81 k-points, cell with vacuum) on 16 vCPUs (AMD EPYC), summing to 1.7 h.", "r²SCAN relaxation in a fixed cell, with its SCF unconverged (52 atoms, 24 k-points, spin-polarised, cell with vacuum, 3 steps): 58 min on 16 vCPUs (AMD EPYC).", "r²SCAN single point, with its SCF unconverged (52 atoms, 54 k-points, spin-polarised, cell with vacuum): 76 min on 16 vCPUs (AMD EPYC).", "Together these used 251 vCPU-hours.", "These runs were for 5 cuts of its faces together."]}}